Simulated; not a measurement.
{"material": "amorphous Si₁O₁.₂₂N₀.₅₂ on InGaAs₂", "family": "amorphous insulators on silicon, germanium and other cubic channels", "design": {"channel": "InGaAs2", "host": "Si", "guest": null, "share": 0.2, "nitrogen": 0.3}, "what": "one periodic stack of amorphous Si₁O₁.₂₂N₀.₅₂ and InGaAs₂(001), with two interfaces", "formula": "Ga24In24As40N36O82Si62", "method": "A stack is periodic, with two abrupt interfaces on InGaAs₂(001), and has no native oxide, interlayer, hydrogen or fixed charge. Both of the channel's faces end in Ga and In. The insulator has just enough extra anions to take the electrons of the faces' cut bonds. The channel is an unstrained, ordered cell of eight atoms, and not a random alloy. The insulator was melted and quenched between the faces by the learned potential PET-MAD, with every mass set to 25 u, under restraints that keep the channel whole, its back bonds free of anions, the anions apart and the film unpolarised. Then r²SCAN relaxed it for up to about eight steps at one k-point, with the channel's inner planes held, and lined up the two sides by the potentials at their atoms. The insulator's edges are medians over 6 cells of the glass alone, which PET-MAD quenched and r²SCAN relaxed. They are from PBE0 with 1/ε∞ of exact exchange, in one snapshot of PET-MAD's zero-point and 300 K vibrations. The channel's edges are HSE06's at r²SCAN's lattice, with the valence edge raised as spin–orbit coupling raises r²SCAN's. The code is our DFT code, but for the channel's lattice and spin–orbit shift and the glass's ε∞, which are VASP's.", "check_against_measurements": {"summary": "This method failed its check, against internal photoemission from one group on 12 channels and photoemission from seven groups on silicon. Between channels, a change in the insulator's conduction edge over the channel's valence edge was 0.68 eV off (root mean square), where 0.5 was allowed and predicting no change gives 0.70. A change of insulator was 0.69 eV off for electrons, against 0.64, and 0.87 for holes, against 0.92. Without silica, both were about twice as far off as predicting no change. Against internal photoemission, the conduction edges of insulators other than silica lay 0.5 eV too low on silicon, on average, and 0.5 eV too high on germanium. Barriers for holes were 0.7 eV too high on average, and Al₂O₃'s and HfO₂'s on silicon 0.9 to 2.3 eV too high. Nine of the alloy channels weren't compared, SiGe among them. The channel's gap, which the barrier for electrons subtracts, is unchecked, as are the density, the permittivity and the bonds.", "properties": {}}, "caveats": ["The potential feels no long-range field, and it sets where the ions near the interface end up, and so the interface's dipole. Melting eight pairs again in r²SCAN moved their mean barriers by up to 0.7 eV, and the standard errors leave that out.", "A stack has a gap if r²SCAN gives it over 0.3 eV at its one k-point. The others are averaged in, and the mean is unsound if they are the majority.", "By our own rule, a cell is partly crystallised if its cations' strongest Bragg peak is over half a perfect crystal's. Glassy ones have 0.15 to 0.4 of it, and some lie between.", "The hybrid's gaps of these glasses can miss those of real films by about 2 eV either way. Silica's is 9.9 eV against a measured 8.9 (Afanas'ev and Stesmans, 2000)."], "this_stack": {"electron_barrier_ev": 3.727, "hole_barrier_ev": 2.327, "r2scan_gap_at_one_k_point_ev": 0.048}, "mean_of_all_stacks": {"electron_barrier_ev": 3.582, "hole_barrier_ev": 2.473, "percent_with_a_gap": 60.0}, "partly_crystallised": false, "strongest_bragg_peak_of_the_cations": 0.143, "mean_atom_of_the_channel_faces": {"bonds_to_insulator_anions": 2.125, "bonds_to_insulator_cations": 0.25, "bonds_along_the_face": 0.0, "share_with_under_four_bonds": 0.062}, "largest_force_left_ev_angstrom": 0.106, "quench_ps": 13.8, "structure_from_learned_potential": {"lattice_angstrom": [[11.782, 0.0, 0.0], [0.0, 11.782, 0.0], [0.0, 0.0, 34.027]], "sites_fractional": [["Ga", 0.0377, 0.0277, 0.4294], ["In", 0.2818, 0.2426, 0.4364], ["Ga", 0.0485, 0.5333, 0.4409], ["In", 0.2312, 0.7589, 0.4489], ["Ga", 0.5114, 0.0287, 0.4273], ["In", 0.722, 0.2487, 0.4361], ["Ga", 0.5013, 0.5261, 0.4221], ["In", 0.7393, 0.7309, 0.437], ["As", 0.1368, 0.3826, 0.3955], ["As", 0.3871, 0.1302, 0.3811], ["As", 0.1192, 0.8707, 0.3918], ["As", 0.3765, 0.6604, 0.3909], ["As", 0.6096, 0.3791, 0.3859], ["As", 0.894, 0.149, 0.3929], ["As", 0.6216, 0.876, 0.3926], ["As", 0.8962, 0.6237, 0.3954], ["Ga", 0.0083, 0.2631, 0.3482], ["In", 0.2475, 0.9968, 0.3458], ["Ga", 0.9991, 0.7507, 0.348], ["In", 0.2597, 0.509, 0.3484], ["Ga", 0.5027, 0.2551, 0.3427], ["In", 0.7617, 0.0089, 0.3496], ["Ga", 0.5041, 0.7599, 0.3463], ["In", 0.7564, 0.5033, 0.348], ["As", 0.1151, 0.125, 0.303], ["As", 0.385, 0.375, 0.303], ["As", 0.1151, 0.625, 0.303], ["As", 0.385, 0.875, 0.303], ["As", 0.6151, 0.125, 0.303], ["As", 0.885, 0.375, 0.303], ["As", 0.6151, 0.625, 0.303], ["As", 0.885, 0.875, 0.303], ["Ga", 0.0, 0.0, 0.2597], ["In", 0.25, 0.25, 0.2597], ["Ga", 0.0, 0.5, 0.2597], ["In", 0.25, 0.75, 0.2597], ["Ga", 0.5, 0.0, 0.2597], ["In", 0.75, 0.25, 0.2597], ["Ga", 0.5, 0.5, 0.2597], ["In", 0.75, 0.75, 0.2597], ["As", 0.1151, 0.375, 0.2164], ["As", 0.385, 0.125, 0.2164], ["As", 0.1151, 0.875, 0.2164], ["As", 0.385, 0.625, 0.2164], ["As", 0.6151, 0.375, 0.2164], ["As", 0.885, 0.125, 0.2164], ["As", 0.6151, 0.875, 0.2164], ["As", 0.885, 0.625, 0.2164], ["Ga", 0.0, 0.25, 0.1731], ["In", 0.25, 0.0, 0.1731], ["Ga", 0.0, 0.75, 0.1731], ["In", 0.25, 0.5, 0.1731], ["Ga", 0.5, 0.25, 0.1731], ["In", 0.75, 0.0, 0.1731], ["Ga", 0.5, 0.75, 0.1731], ["In", 0.75, 0.5, 0.1731], ["As", 0.1151, 0.125, 0.1298], ["As", 0.385, 0.375, 0.1298], ["As", 0.1151, 0.625, 0.1298], ["As", 0.385, 0.875, 0.1298], ["As", 0.6151, 0.125, 0.1298], ["As", 0.885, 0.375, 0.1298], ["As", 0.6151, 0.625, 0.1298], ["As", 0.885, 0.875, 0.1298], ["Ga", 0.0011, 0.9983, 0.0894], ["In", 0.2522, 0.249, 0.0853], ["Ga", 0.0027, 0.5012, 0.0883], ["In", 0.2633, 0.7376, 0.0844], ["Ga", 0.506, 0.9935, 0.0888], ["In", 0.7372, 0.2593, 0.0879], ["Ga", 0.4919, 0.507, 0.0835], ["In", 0.7417, 0.7562, 0.087], ["As", 0.1291, 0.3962, 0.0443], ["As", 0.3777, 0.0994, 0.0471], ["As", 0.1299, 0.8836, 0.0477], ["As", 0.3814, 0.6164, 0.0328], ["As", 0.5941, 0.3662, 0.0412], ["As", 0.8814, 0.1297, 0.0535], ["As", 0.6199, 0.8872, 0.0432], ["As", 0.8798, 0.6215, 0.0461], ["Ga", 0.0135, 0.248, 0.0162], ["In", 0.2564, 0.989, 0.9916], ["Ga", 0.0104, 0.7543, 0.0151], ["In", 0.2427, 0.4519, 0.9766], ["Ga", 0.4712, 0.2197, 0.0002], ["In", 0.7684, 0.0196, 0.0002], ["Ga", 0.4972, 0.7707, 0.9979], ["In", 0.7598, 0.4736, 0.0069], ["Si", 0.2276, 0.4128, 0.7217], ["Si", 0.5957, 0.3977, 0.5627], ["N", 0.501, 0.4252, 0.7024], ["O", 0.4645, 0.5376, 0.6375], ["O", 0.5469, 0.1553, 0.8082], ["O", 0.8004, 0.7318, 0.5708], ["O", 0.9335, 0.998, 0.9807], ["Si", 0.6716, 0.4882, 0.4899], ["O", 0.5346, 0.9564, 0.7719], ["Si", 0.0215, 0.8965, 0.8504], ["Si", 0.101, 0.147, 0.8334], ["N", 0.3259, 0.3524, 0.7533], ["O", 0.3302, 0.5451, 0.9373], ["Si", 0.0651, 0.1841, 0.6208], ["O", 0.6328, 0.5718, 0.453], ["Si", 0.0319, 0.0648, 0.9596], ["N", 0.1217, 0.8189, 0.828], ["Si", 0.1951, 0.0095, 0.9028], ["Si", 0.5844, 0.8386, 0.7521], ["N", 0.2772, 0.8949, 0.8914], ["Si", 0.0886, 0.2162, 0.711], ["O", 0.7831, 0.5514, 0.7401], ["Si", 0.5957, 0.5859, 0.6276], ["Si", 0.0422, 0.6146, 0.6604], ["N", 0.8853, 0.8922, 0.8273], ["O", 0.9189, 0.3526, 0.5406], ["Si", 0.9147, 0.0712, 0.509], ["O", 0.0035, 0.7058, 0.5475], ["O", 0.392, 0.1163, 0.7543], ["N", 0.1559, 0.3293, 0.9398], ["O", 0.6084, 0.148, 0.7329], ["O", 0.0528, 0.3141, 0.6044], ["O", 0.2387, 0.9664, 0.7785], ["Si", 0.2262, 0.214, 0.9572], ["Si", 0.9214, 0.5086, 0.8925], ["Si", 0.8255, 0.6537, 0.658], ["Si", 0.3348, 0.6212, 0.8991], ["Si", 0.2892, 0.8227, 0.5445], ["Si", 0.907, 0.1177, 0.7629], ["Si", 0.656, 0.0045, 0.6021], ["O", 0.5816, 0.9198, 0.5747], ["O", 0.41, 0.7824, 0.5634], ["O", 0.7733, 0.7754, 0.6668], ["Si", 0.4077, 0.4538, 0.6682], ["O", 0.902, 0.7498, 0.7604], ["O", 0.7825, 0.206, 0.9321], ["Si", 0.233, 0.6692, 0.7192], ["Si", 0.6791, 0.5071, 0.7086], ["Si", 0.6926, 0.4784, 0.8497], ["N", 0.5741, 0.8317, 0.7043], ["N", 0.4207, 0.3579, 0.8252], ["O", 0.3761, 0.1215, 0.5884], ["O", 0.769, 0.7793, 0.4933], ["Si", 0.4479, 0.5073, 0.8261], ["O", 0.3314, 0.2813, 0.9817], ["O", 0.7315, 0.4238, 0.9506], ["N", 0.1166, 0.6419, 0.4754], ["O", 0.6581, 0.9481, 0.6449], ["N", 0.7123, 0.5573, 0.6611], ["N", 0.6809, 0.3474, 0.83], ["O", 0.9651, 0.1625, 0.7227], ["O", 0.9977, 0.1607, 0.9271], ["O", 0.9298, 0.6241, 0.6944], ["N", 0.9443, 0.3645, 0.8075], ["Si", 0.5411, 0.7885, 0.5764], ["Si", 0.3949, 0.8602, 0.919], ["O", 0.7199, 0.8183, 0.8912], ["Si", 0.2176, 0.4146, 0.5542], ["O", 0.3707, 0.6751, 0.7162], ["Si", 0.2785, 0.3237, 0.8004], ["O", 0.0063, 0.4229, 0.4758], ["O", 0.8688, 0.9858, 0.7571], ["N", 0.9836, 0.0409, 0.5476], ["O", 0.9395, 0.6113, 0.9231], ["O", 0.2153, 0.6808, 0.8861], ["O", 0.5298, 0.1532, 0.5319], ["O", 0.593, 0.1253, 0.605], ["Si", 0.7687, 0.1371, 0.8906], ["O", 0.5369, 0.1386, 0.9614], ["N", 0.1235, 0.1454, 0.9899], ["Si", 0.2359, 0.791, 0.8586], ["O", 0.2179, 0.7032, 0.5474], ["Si", 0.2601, 0.0615, 0.5719], ["Si", 0.2611, 0.0973, 0.7667], ["Si", 0.6817, 0.2621, 0.7422], ["O", 0.711, 0.3216, 0.5579], ["O", 0.3638, 0.5571, 0.8581], ["O", 0.6057, 0.742, 0.9596], ["N", 0.8058, 0.5311, 0.8658], ["O", 0.9969, 0.546, 0.7633], ["O", 0.3195, 0.7839, 0.8188], ["N", 0.0822, 0.263, 0.8641], ["Si", 0.4213, 0.4136, 0.4975], ["O", 0.6242, 0.5078, 0.59], ["N", 0.4003, 0.2776, 0.4825], ["N", 0.5827, 0.7317, 0.6228], ["O", 0.9514, 0.8754, 0.6008], ["N", 0.5536, 0.4428, 0.5171], ["O", 0.2363, 0.4102, 0.6009], ["Si", 0.639, 0.8213, 0.6618], ["O", 0.9997, 0.1266, 0.7995], ["O", 0.4221, 0.73, 0.9053], ["Si", 0.0423, 0.4175, 0.7722], ["O", 0.7141, 0.3667, 0.7139], ["N", 0.9308, 0.3763, 0.9149], ["Si", 0.5486, 0.2909, 0.8146], ["O", 0.1124, 0.9649, 0.9402], ["O", 0.3768, 0.8569, 0.9682], ["Si", 0.0583, 0.3872, 0.8407], ["O", 0.8849, 0.3205, 0.9909], ["N", 0.9598, 0.8338, 0.8922], ["O", 0.8297, 0.0157, 0.8902], ["O", 0.331, 0.4504, 0.5328], ["O", 0.602, 0.7167, 0.542], ["O", 0.8287, 0.2049, 0.8544], ["O", 0.192, 0.7643, 0.7505], ["O", 0.9335, 0.0071, 0.469], ["N", 0.0995, 0.0264, 0.8625], ["Si", 0.7337, 0.7018, 0.5298], ["O", 0.7828, 0.0189, 0.5859], ["Si", 0.8294, 0.3294, 0.946], ["O", 0.8258, 0.1753, 0.5069], ["O", 0.8282, 0.7801, 0.9556], ["O", 0.5001, 0.3166, 0.5839], ["N", 0.1187, 0.241, 0.6639], ["O", 0.1492, 0.683, 0.6799], ["O", 0.2065, 0.5435, 0.7355], ["N", 0.2722, 0.1053, 0.9292], ["Si", 0.2178, 0.8355, 0.7899], ["Si", 0.8183, 0.288, 0.8162], ["Si", 0.2741, 0.0136, 0.4861], ["Si", 0.8987, 0.6215, 0.7436], ["Si", 0.1103, 0.6483, 0.5247], ["O", 0.4892, 0.9559, 0.9111], ["Si", 0.4868, 0.1594, 0.4862], ["O", 0.5675, 0.3332, 0.7669], ["O", 0.0473, 0.7515, 0.9647], ["N", 0.7518, 0.3719, 0.4806], ["N", 0.4516, 0.5416, 0.7772], ["Si", 0.7017, 0.823, 0.9401], ["O", 0.2542, 0.9236, 0.5755], ["N", 0.2727, 0.4133, 0.6735], ["O", 0.181, 0.129, 0.7302], ["O", 0.1451, 0.3176, 0.5304], ["O", 0.7074, 0.8334, 0.7762], ["O", 0.0401, 0.4992, 0.867], ["O", 0.9591, 0.0968, 0.6245], ["O", 0.5926, 0.6044, 0.7246], ["Si", 0.8399, 0.8649, 0.7798], ["N", 0.2671, 0.8707, 0.4972], ["Si", 0.5219, 0.0891, 0.7656], ["O", 0.072, 0.4849, 0.6531], ["Si", 0.9203, 0.0079, 0.5892], ["Si", 0.9305, 0.7479, 0.585], ["N", 0.7925, 0.2154, 0.7727], ["O", 0.1794, 0.0711, 0.4543], ["O", 0.1639, 0.1151, 0.5989], ["N", 0.1598, 0.412, 0.8063], ["O", 0.2501, 0.0889, 0.5258], ["Si", 0.4963, 0.1779, 0.5768], ["N", 0.2289, 0.1835, 0.8072], ["N", 0.0979, 0.3497, 0.7321], ["N", 0.4067, 0.045, 0.4709], ["Si", 0.8304, 0.8855, 0.8745], ["Si", 0.0451, 0.2853, 0.9123], ["Si", 0.9479, 0.7463, 0.9319], ["N", 0.678, 0.9616, 0.9524], ["O", 0.1048, 0.5094, 0.5429], ["Si", 0.4565, 0.4166, 0.7488], ["Si", 0.0326, 0.3939, 0.5198], ["N", 0.9434, 0.6613, 0.6266], ["N", 0.5983, 0.1376, 0.4549], ["O", 0.3977, 0.4962, 0.4608], ["Si", 0.7998, 0.3071, 0.5215], ["O", 0.7503, 0.5681, 0.5186], ["Si", 0.4859, 0.6652, 0.7465], ["Si", 0.5802, 0.0456, 0.9298], ["O", 0.5721, 0.5381, 0.8462], ["O", 0.6326, 0.1126, 0.8909], ["Si", 0.1469, 0.3734, 0.6379]]}, "structure_after_r2scan": {"lattice_angstrom": [[11.782, 0.0, 0.0], [0.0, 11.782, 0.0], [0.0, 0.0, 34.027]], "sites_fractional": [["Ga", 0.0385, 0.0198, 0.4285], ["In", 0.2787, 0.2312, 0.4367], ["Ga", 0.0494, 0.5206, 0.4399], ["In", 0.2307, 0.7463, 0.448], ["Ga", 0.5098, 0.0189, 0.4242], ["In", 0.7278, 0.2391, 0.4346], ["Ga", 0.5019, 0.5186, 0.4223], ["In", 0.7389, 0.7206, 0.4366], ["As", 0.1394, 0.3749, 0.3942], ["As", 0.3843, 0.1265, 0.3794], ["As", 0.1181, 0.8622, 0.3913], ["As", 0.3793, 0.6558, 0.3912], ["As", 0.6086, 0.3726, 0.3856], ["As", 0.8973, 0.1443, 0.3917], ["As", 0.6234, 0.8687, 0.3919], ["As", 0.8963, 0.6171, 0.3946], ["Ga", 0.0093, 0.2623, 0.3475], ["In", 0.2433, 0.9916, 0.3457], ["Ga", 0.9964, 0.7467, 0.3476], ["In", 0.2599, 0.5079, 0.3485], ["Ga", 0.5009, 0.2525, 0.3424], ["In", 0.7604, 0.0068, 0.3497], ["Ga", 0.5036, 0.7577, 0.3458], ["In", 0.7547, 0.5004, 0.3482], ["As", 0.1151, 0.125, 0.303], ["As", 0.385, 0.375, 0.303], ["As", 0.1151, 0.625, 0.303], ["As", 0.385, 0.875, 0.303], ["As", 0.6151, 0.125, 0.303], ["As", 0.885, 0.375, 0.303], ["As", 0.6151, 0.625, 0.303], ["As", 0.885, 0.875, 0.303], ["Ga", 0.0, 0.0, 0.2597], ["In", 0.25, 0.25, 0.2597], ["Ga", 0.0, 0.5, 0.2597], ["In", 0.25, 0.75, 0.2597], ["Ga", 0.5, 0.0, 0.2597], ["In", 0.75, 0.25, 0.2597], ["Ga", 0.5, 0.5, 0.2597], ["In", 0.75, 0.75, 0.2597], ["As", 0.1151, 0.375, 0.2164], ["As", 0.385, 0.125, 0.2164], ["As", 0.1151, 0.875, 0.2164], ["As", 0.385, 0.625, 0.2164], ["As", 0.6151, 0.375, 0.2164], ["As", 0.885, 0.125, 0.2164], ["As", 0.6151, 0.875, 0.2164], ["As", 0.885, 0.625, 0.2164], ["Ga", 0.0, 0.25, 0.1731], ["In", 0.25, 0.0, 0.1731], ["Ga", 0.0, 0.75, 0.1731], ["In", 0.25, 0.5, 0.1731], ["Ga", 0.5, 0.25, 0.1731], ["In", 0.75, 0.0, 0.1731], ["Ga", 0.5, 0.75, 0.1731], ["In", 0.75, 0.5, 0.1731], ["As", 0.1151, 0.125, 0.1298], ["As", 0.385, 0.375, 0.1298], ["As", 0.1151, 0.625, 0.1298], ["As", 0.385, 0.875, 0.1298], ["As", 0.6151, 0.125, 0.1298], ["As", 0.885, 0.375, 0.1298], ["As", 0.6151, 0.625, 0.1298], ["As", 0.885, 0.875, 0.1298], ["Ga", 0.9994, 0.9996, 0.0885], ["In", 0.251, 0.2493, 0.085], ["Ga", 0.0002, 0.5025, 0.0871], ["In", 0.2621, 0.7378, 0.0839], ["Ga", 0.5045, 0.9943, 0.088], ["In", 0.7358, 0.2603, 0.0871], ["Ga", 0.4908, 0.5059, 0.0826], ["In", 0.7431, 0.7537, 0.0862], ["As", 0.123, 0.39, 0.0427], ["As", 0.3717, 0.0961, 0.0462], ["As", 0.1272, 0.8823, 0.0464], ["As", 0.3763, 0.6125, 0.0323], ["As", 0.5888, 0.3612, 0.0393], ["As", 0.8742, 0.1248, 0.0517], ["As", 0.615, 0.8822, 0.0423], ["As", 0.8764, 0.6192, 0.0434], ["Ga", 0.007, 0.2405, 0.0145], ["In", 0.2533, 0.9826, 0.9896], ["Ga", 0.0025, 0.7588, 0.0125], ["In", 0.2291, 0.4403, 0.9741], ["Ga", 0.4624, 0.2128, 0.9974], ["In", 0.7608, 0.01, 0.9982], ["Ga", 0.4904, 0.7639, 0.9969], ["In", 0.7532, 0.4701, 0.0042], ["Si", 0.2191, 0.3963, 0.721], ["Si", 0.5973, 0.384, 0.5609], ["N", 0.4958, 0.415, 0.7033], ["O", 0.4602, 0.519, 0.6365], ["O", 0.5342, 0.1377, 0.8073], ["O", 0.7997, 0.7221, 0.5696], ["O", 0.9276, 0.9823, 0.9809], ["Si", 0.6761, 0.4768, 0.4887], ["O", 0.5195, 0.9392, 0.7707], ["Si", 0.0108, 0.882, 0.8495], ["Si", 0.0901, 0.1316, 0.8323], ["N", 0.3173, 0.3368, 0.7525], ["O", 0.3208, 0.5334, 0.9361], ["Si", 0.0681, 0.1659, 0.6197], ["O", 0.6366, 0.5606, 0.4516], ["Si", 0.024, 0.0522, 0.9593], ["N", 0.1112, 0.8048, 0.8267], ["Si", 0.1847, 0.9962, 0.9016], ["Si", 0.574, 0.8249, 0.7507], ["N", 0.2676, 0.8824, 0.8897], ["Si", 0.0786, 0.2001, 0.7102], ["O", 0.769, 0.5336, 0.7394], ["Si", 0.5902, 0.5685, 0.6266], ["Si", 0.0335, 0.5952, 0.6604], ["N", 0.8742, 0.8757, 0.8259], ["O", 0.9243, 0.3389, 0.5384], ["Si", 0.9134, 0.0559, 0.5081], ["O", 0.0002, 0.6801, 0.5474], ["O", 0.3806, 0.1009, 0.7524], ["N", 0.145, 0.317, 0.9373], ["O", 0.5974, 0.1298, 0.7321], ["O", 0.0551, 0.2943, 0.6019], ["O", 0.2285, 0.9492, 0.7762], ["Si", 0.2172, 0.2033, 0.955], ["Si", 0.9105, 0.4948, 0.8908], ["Si", 0.8169, 0.6323, 0.6578], ["Si", 0.3246, 0.6089, 0.8979], ["Si", 0.2905, 0.8093, 0.5423], ["Si", 0.8972, 0.1009, 0.7618], ["Si", 0.6604, 0.9842, 0.6001], ["O", 0.5825, 0.9027, 0.5726], ["O", 0.4108, 0.7658, 0.56], ["O", 0.7645, 0.7538, 0.6676], ["Si", 0.4021, 0.4398, 0.6686], ["O", 0.8885, 0.7331, 0.7586], ["O", 0.7719, 0.1938, 0.9317], ["Si", 0.2232, 0.6527, 0.719], ["Si", 0.6641, 0.4891, 0.7076], ["Si", 0.6825, 0.4606, 0.85], ["N", 0.5646, 0.8256, 0.7022], ["N", 0.4112, 0.3421, 0.8237], ["O", 0.3857, 0.1008, 0.5856], ["O", 0.7698, 0.7696, 0.4924], ["Si", 0.4387, 0.4906, 0.8264], ["O", 0.3228, 0.2726, 0.9784], ["O", 0.7211, 0.4135, 0.9484], ["N", 0.1146, 0.6303, 0.4739], ["O", 0.6568, 0.9297, 0.6432], ["N", 0.7032, 0.5371, 0.6598], ["N", 0.6701, 0.3309, 0.8291], ["O", 0.9543, 0.1469, 0.7213], ["O", 0.9863, 0.1467, 0.9266], ["O", 0.9197, 0.6021, 0.6939], ["N", 0.9342, 0.3478, 0.8057], ["Si", 0.5407, 0.7716, 0.5746], ["Si", 0.3859, 0.8482, 0.9172], ["O", 0.7086, 0.806, 0.8899], ["Si", 0.2212, 0.3995, 0.5536], ["O", 0.3616, 0.6589, 0.7161], ["Si", 0.2683, 0.3075, 0.7998], ["O", 0.0145, 0.4039, 0.4734], ["O", 0.8603, 0.9683, 0.7552], ["N", 0.9863, 0.0197, 0.5451], ["O", 0.9253, 0.5978, 0.9217], ["O", 0.2048, 0.6673, 0.8846], ["O", 0.5359, 0.1395, 0.5285], ["O", 0.6043, 0.1089, 0.6009], ["Si", 0.7588, 0.1246, 0.8901], ["O", 0.5212, 0.1267, 0.9586], ["N", 0.1157, 0.1355, 0.9883], ["Si", 0.226, 0.7775, 0.8574], ["O", 0.2163, 0.692, 0.5448], ["Si", 0.2655, 0.0467, 0.5707], ["Si", 0.2502, 0.081, 0.7658], ["Si", 0.6717, 0.2437, 0.7417], ["O", 0.7152, 0.3122, 0.5561], ["O", 0.3519, 0.542, 0.8571], ["O", 0.5957, 0.7316, 0.9581], ["N", 0.7978, 0.5169, 0.8624], ["O", 0.9858, 0.529, 0.7619], ["O", 0.3092, 0.7682, 0.8174], ["N", 0.0704, 0.2474, 0.8627], ["Si", 0.4236, 0.4041, 0.4965], ["O", 0.6186, 0.4953, 0.5877], ["N", 0.4027, 0.2689, 0.4801], ["N", 0.5786, 0.7149, 0.6212], ["O", 0.9617, 0.8546, 0.5991], ["N", 0.5576, 0.4293, 0.5148], ["O", 0.2347, 0.3957, 0.6002], ["Si", 0.6338, 0.804, 0.6604], ["O", 0.9905, 0.1087, 0.7979], ["O", 0.4119, 0.7178, 0.903], ["Si", 0.0326, 0.4008, 0.771], ["O", 0.7021, 0.3478, 0.7129], ["N", 0.9189, 0.3621, 0.9127], ["Si", 0.5386, 0.273, 0.8145], ["O", 0.103, 0.9528, 0.9391], ["O", 0.3701, 0.8477, 0.9663], ["Si", 0.0472, 0.3721, 0.8395], ["O", 0.8768, 0.3151, 0.9895], ["N", 0.9482, 0.8193, 0.8908], ["O", 0.819, 0.0029, 0.8883], ["O", 0.3356, 0.4363, 0.5327], ["O", 0.6026, 0.7007, 0.54], ["O", 0.8194, 0.1916, 0.8538], ["O", 0.1809, 0.748, 0.7496], ["O", 0.9304, 0.9997, 0.4664], ["N", 0.089, 0.0113, 0.8612], ["Si", 0.7351, 0.6901, 0.5288], ["O", 0.7883, 0.9907, 0.5845], ["Si", 0.819, 0.3185, 0.9449], ["O", 0.8262, 0.1619, 0.5065], ["O", 0.8182, 0.7696, 0.9543], ["O", 0.5039, 0.2987, 0.581], ["N", 0.1128, 0.2254, 0.6631], ["O", 0.1406, 0.6647, 0.6793], ["O", 0.1979, 0.5268, 0.7349], ["N", 0.2629, 0.0937, 0.9271], ["Si", 0.207, 0.8197, 0.789], ["Si", 0.8088, 0.2725, 0.8152], ["Si", 0.276, 0.0021, 0.4847], ["Si", 0.8854, 0.6029, 0.7434], ["Si", 0.1092, 0.6336, 0.5235], ["O", 0.4812, 0.9424, 0.9082], ["Si", 0.4871, 0.15, 0.4841], ["O", 0.5581, 0.3144, 0.7665], ["O", 0.0389, 0.7371, 0.9627], ["N", 0.7576, 0.3612, 0.4788], ["N", 0.4479, 0.5264, 0.7772], ["Si", 0.6917, 0.8125, 0.9388], ["O", 0.2566, 0.9092, 0.5735], ["N", 0.2678, 0.3969, 0.673], ["O", 0.1701, 0.112, 0.7291], ["O", 0.1522, 0.3026, 0.5282], ["O", 0.6961, 0.8199, 0.7744], ["O", 0.0287, 0.4851, 0.8651], ["O", 0.9649, 0.0753, 0.6221], ["O", 0.5833, 0.5984, 0.7208], ["Si", 0.8297, 0.8491, 0.7787], ["N", 0.2694, 0.8593, 0.495], ["Si", 0.5093, 0.0727, 0.7646], ["O", 0.0661, 0.4673, 0.6513], ["Si", 0.9264, 0.9858, 0.5875], ["Si", 0.9295, 0.7281, 0.5849], ["N", 0.7822, 0.1973, 0.772], ["O", 0.1808, 0.0618, 0.4531], ["O", 0.1724, 0.1023, 0.5982], ["N", 0.1489, 0.3946, 0.8049], ["O", 0.2548, 0.0761, 0.5245], ["Si", 0.5041, 0.1606, 0.5741], ["N", 0.2178, 0.1674, 0.8057], ["N", 0.0883, 0.3344, 0.7305], ["N", 0.4065, 0.0371, 0.4678], ["Si", 0.8196, 0.8722, 0.8734], ["Si", 0.0329, 0.271, 0.9109], ["Si", 0.9371, 0.7326, 0.9308], ["N", 0.6684, 0.9518, 0.9505], ["O", 0.11, 0.4934, 0.5403], ["Si", 0.448, 0.3997, 0.7495], ["Si", 0.039, 0.3776, 0.5179], ["N", 0.9347, 0.6424, 0.6264], ["N", 0.5962, 0.1319, 0.4504], ["O", 0.3973, 0.4889, 0.4605], ["Si", 0.804, 0.2955, 0.52], ["O", 0.7556, 0.5573, 0.5166], ["Si", 0.4764, 0.6465, 0.7461], ["Si", 0.569, 0.0341, 0.9278], ["O", 0.5611, 0.5191, 0.8475], ["O", 0.6223, 0.1026, 0.8892], ["Si", 0.143, 0.3565, 0.637]]}, "definitions": "The barrier for holes is the channel's valence edge less the insulator's, and that for electrons is the insulator's conduction edge less the channel's. By our own rule, the glass's valence edge passes over one filled level for every 20 anions, which in oxides usually puts it 0.2 to 0.7 eV under the highest, and with nitrogen can put it further. Its conduction edge passes over up to as many empty levels that are spread over fewer than ten atoms.", "run_times": ["r²SCAN and HSE06 on the channel's crystal in our DFT code (8 atoms): 279 s on 16 vCPUs (AMD EPYC).", "melt, quench and vibrations of the glass with PET-MAD, 6 runs (118 atoms): 2,823 to 2,901 s each on 4 vCPUs (AMD EPYC).", "r²SCAN relaxation of the glass in our DFT code, 6 runs (118 atoms): 81 to 374 s each on 16 vCPUs (AMD EPYC, Intel Xeon).", "levels of the glass in our DFT code, once with HSE06 and twice with dielectric-dependent PBE0, 6 runs (118 atoms): 159 to 203 s each on 16 vCPUs (AMD EPYC).", "melt and quench of the insulator on the channel with PET-MAD, 10 runs (268 atoms): 665 to 4,477 s each on 16 vCPUs (AMD EPYC, Intel Xeon).", "r²SCAN relaxation of the stack in our DFT code, 10 runs (268 atoms): 229 to 863 s each on 16 vCPUs (AMD EPYC, Intel Xeon)."]}